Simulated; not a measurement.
{"material": "HfO2 with Ba on 3.12% of the cation sites and Nb on 6.25% of the cation sites, stress-free", "series": ["Fluorite oxides with 1 Ba on cation sites and 2 Nb on cation sites, in a cell of 32 formula units, stress-free: the host changes", "HfO2 with 1 X on cation sites and 2 Nb on cation sites, in a cell of 32 formula units, stress-free: the element X changes", "HfO2 with n Ba on cation sites and 2n Nb on cation sites, in a cell of 32 formula units, stress-free: the number n changes"], "method": "Plane-wave PAW DFT in our DFT code, with static nuclei, in a neutral periodic cell of 32 formula units, Hf29Nb2BaO64. Structures were searched with the learned potential PET-MAD, which also proposed the steps, and relaxed on r²SCAN+rVV10's forces at the k-point (¼, ¼, ¼). Values in r²SCAN, PBEsol and LDA are each relaxed again in that functional, on its own lattice, and HSE06's are single points on the r²SCAN+rVV10 structures. Energies, gaps and charges are taken on four k-points that include Γ, after a search for lower electronic states, which also tries spin in the main method, and in the others if the gap is narrow. A gap is between the last filled and the first empty level there, a defect's included. The smooth cutoff is centred at 570 eV, or 510 eV in HSE06. The cell's edges are free and its angles held. The polar phase's long axis is a, its polar and spacer layers alternate along b, and its polar axis is c. Space groups are those of the pure oxides. The starting state was tested for a plateau by relaxing its atoms further, towards 0.001 eV/Å, and then its cell if they moved, and any fall of over 0.5 meV per formula unit was kept. The reversed states and any minimum on a route weren't tested so. The cations are in one fixed quasi-random arrangement. VASP 6.6.1 repeated the r²SCAN+rVV10 points at (¼, ¼, ¼) and 600 eV. Coordinations are Hoppe's effective ones, with their weighted bond lengths. The dopants' and vacancies' sites aren't searched again in the reversed state, so it can differ in energy. Uniform reversal is a climbing elastic band on which the rows of anions along c are held in step, as is the ions' net shift along a and b. The atoms are otherwise free. A barrier is its top over the starting state. That top wasn't tested for a second unstable direction, so a lower way may lie beside it. The polarisation is half the charge that a reversal moves along c, by Berry phases. Those phases, and the images' and the reversed state's energies, are at (¼, ¼, ¼). The steepest slope is the field along c at which the band's own path would run downhill throughout. Nothing is relaxed in a field, so it only estimates the intrinsic coercive field. Real films switch by nuclei and moving walls, at lower fields. The free path holds no atoms, and its barrier depends on the cell's size. It was searched with PET-MAD, on which its way between the saddles rests. The other methods have only the saddle that is highest in the main one.", "known_errors": ["The checks against measurements give mean differences, for r²SCAN+rVV10 unless another method is named. Our marks were set beforehand. A value's is in brackets, and changes between compositions or stresses have to be within 50% of their size, with 80% going the right way.", "The polarisation by the tetragonal route, against spontaneous ones inferred from Y-doped HfO2 films: 12% off on 3 values (mark 20%). This met our marks.", "That polarisation, against √3 times the remanent one of (111) HfO2 films with Ce, Y or Zr: 2.1 times as large on 5 values (mark 20%); the changes are 46% off; 2 of 2 go the right way. This missed our marks. A remanent value counts only the part of a film that is polar and switches.", "The steepest slope of a uniform reversal's energy against its polarisation, on the route where it's least, against the coercive fields along c of (111) HfO2 films with Ce, Y or Zr: 7.7 times as large on 5 values (mark 50%). This missed our marks. Films switch by nuclei and moving walls.", "Barriers have no measured values. Other dopants weren't checked, nor the effects of vacancies or strain.", "VASP's r²SCAN+rVV10 differs by 4% on 22 barriers (of 74 meV per formula unit on average).", "In undoped crystals, on 24 barriers (of 106 meV per formula unit on average), the differences from the RPA are 5% for r²SCAN+rVV10, 7% for r²SCAN, 5% for PBEsol, 9% for LDA and 12% for HSE06.", "The free path is searched twice, the second time harder, and the lower sound one is kept. ", "Our DFT code warns that the Berry phases' mesh is coarse, but 2×2×4 k-points changed 15 polarisations by 0.3% at most.", "Another quasi-random arrangement of the dopants changed 48 uniform barriers by 11% on average, and 37 meV per formula unit at most."], "doubts": ["Some of these results are doubtful; see the notes after them."], "starting_state": {"r²SCAN+rVV10": {"a_b_c_A": [5.25, 5.038, 5.065], "volume_per_cation_site_A3": 33.49, "by_element": {"Nb": {"coordination": 6.6, "bond_A": 2.05, "bader_charge_e": 2.88}, "Hf": {"coordination": 6.7, "bond_A": 2.131, "bader_charge_e": 2.73}, "Ba": {"coordination": 6.9, "bond_A": 2.482, "bader_charge_e": 1.54}, "O": {"coordination": 3.3, "bond_A": 2.125, "bader_charge_e": -1.35}}, "mean_anion_shifts_from_fluorite_A": {"tetragonal_along_a": 0.355, "polar_along_c": 0.291, "antipolar_along_c": 0.289}}, "gap_eV": {"r²SCAN+rVV10": 3.17, "HSE06": 4.26}}, "uniform_reversal": {"by the tetragonal structure": {"motion": "The threefold oxygens go back through their fluorite sites, and the same layers end polar.", "barrier_meV_per_formula_unit": {"r²SCAN+rVV10": 65.6, "PBEsol": 61.2, "LDA": 62.8, "HSE06": 56.8, "r²SCAN+rVV10 in VASP": 69.4}, "polarisation_uC_per_cm2": {"r²SCAN+rVV10": 54.1, "r²SCAN": 51.5, "PBEsol": 54.2, "LDA": 57.0}, "steepest_slope_as_a_field_there_and_back_MV_per_cm": {"r²SCAN+rVV10": [14.2, 14.1], "PBEsol": [13.9, 13.5], "LDA": [15.1, 15.0]}, "reversed_state's_energy_meV_per_formula_unit": {"r²SCAN+rVV10": -7.8, "r²SCAN": -8.0, "PBEsol": -7.2, "LDA": -7.1}, "no_field": "In r²SCAN the band takes another way, or is too irregular for one.", "r²SCAN+rVV10": {"band": "It began as a straight one by the undistorted tetragonal structure, since a band by way of the relaxed tetragonal minimum was higher.", "anions'_mean_travel_against_the_cations_A": 0.579, "effective_charge_of_an_anion_over_that_travel_e": -1.95, "images": {"charge_switched_uC_per_cm2": [0.0, 7.0, 14.1, 21.9, 30.6, 38.3, 52.8, 67.5, 77.0, 85.7, 93.4, 100.7, 108.2], "energy_meV_per_formula_unit": [0.0, 7.6, 26.2, 48.2, 62.8, 65.6, 61.0, 63.3, 58.0, 40.8, 18.4, 0.0, -7.8], "largest_force_left_eV_per_A": 0.04}}, "top": {"r²SCAN+rVV10": {"a_b_c_A": [5.247, 5.073, 5.066], "volume_per_cation_site_A3": 33.71, "by_element": {"Nb": {"coordination": 5.2, "bond_A": 1.983, "bader_charge_e": 2.86}, "Hf": {"coordination": 6.3, "bond_A": 2.123, "bader_charge_e": 2.73}, "Ba": {"coordination": 7.8, "bond_A": 2.518, "bader_charge_e": 1.54}, "O": {"coordination": 3.0, "bond_A": 2.115, "bader_charge_e": -1.35}}, "mean_anion_shifts_from_fluorite_A": {"tetragonal_along_a": 0.301, "polar_along_c": 0.08, "antipolar_along_c": 0.067}}, "gap_eV": {"r²SCAN+rVV10": 3.65, "HSE06": 4.77}}}, "with the layers changing roles": {"motion": "The spacer layers turn polar as the polar ones turn into spacers. Halfway is the Pbcn structure, or the tetragonal one where the antipolar shift vanishes.", "barrier_meV_per_formula_unit": {"r²SCAN+rVV10": 71.9, "r²SCAN": 45.9, "PBEsol": 70.1, "LDA": 114.1, "HSE06": 34.2, "r²SCAN+rVV10 in VASP": 80.1}, "HSE06_along_the_band": {"about": "The r²SCAN+rVV10 top is image 4, where the start is 0. HSE06 was run on each inner image whose r²SCAN+rVV10 energy over the start is positive and exceeds 80% of HSE06's at that top, and its highest counts as its top. Its own path wasn't relaxed.", "energy_by_image_meV_per_formula_unit": {"2": 24.0, "3": 34.2, "4": 29.7, "5": 7.0, "6": -11.9, "7": -1.3, "9": 22.7}}, "another_way": "In r²SCAN+rVV10 this band keeps an antipolar shift halfway, as the Pbcn structure does. A second band to the same state, begun by the tetragonal structure, has a barrier of 66.2 meV per formula unit. So this route's other values aren't for the lowest way to that state.", "polarisation_uC_per_cm2": {"r²SCAN+rVV10": 54.1, "r²SCAN": 51.5, "PBEsol": 54.2, "LDA": 56.9}, "steepest_slope_as_a_field_there_and_back_MV_per_cm": {"r²SCAN+rVV10": [14.0, 11.9], "r²SCAN": [10.7, 12.7], "PBEsol": [13.8, 11.2], "LDA": [17.6, 14.9]}, "reversed_state's_energy_meV_per_formula_unit": {"r²SCAN+rVV10": -1.1, "r²SCAN": -1.7, "PBEsol": -1.0, "LDA": -0.4}, "antipolar_shift_near_halfway_A": {"r²SCAN+rVV10": 0.39, "r²SCAN": 0.4, "PBEsol": 0.39, "LDA": 0.37}, "r²SCAN+rVV10": {"anions'_mean_travel_against_the_cations_A": 0.578, "effective_charge_of_an_anion_over_that_travel_e": -1.95, "images": {"charge_switched_uC_per_cm2": [0.0, 10.0, 20.8, 30.2, 38.5, 48.5, 54.0, 59.4, 66.4, 76.3, 87.2, 97.8, 108.1], "energy_meV_per_formula_unit": [0.0, 13.3, 44.0, 65.4, 72.0, 64.9, 58.0, 61.0, 63.6, 57.9, 38.1, 12.0, -1.1], "largest_force_left_eV_per_A": 0.07}}, "top": {"r²SCAN+rVV10": {"a_b_c_A": [5.524, 5.008, 5.13], "volume_per_cation_site_A3": 35.48, "by_element": {"Nb": {"coordination": 5.9, "bond_A": 2.011, "bader_charge_e": 2.89}, "Hf": {"coordination": 5.8, "bond_A": 2.087, "bader_charge_e": 2.73}, "Ba": {"coordination": 6.7, "bond_A": 2.501, "bader_charge_e": 1.55}, "O": {"coordination": 2.8, "bond_A": 2.083, "bader_charge_e": -1.35}}, "mean_anion_shifts_from_fluorite_A": {"tetragonal_along_a": 0.474, "polar_along_c": 0.095, "antipolar_along_c": 0.306}}, "gap_eV": {"r²SCAN+rVV10": 3.69, "HSE06": 4.79}}}, "across the cation planes": {"motion": "The threefold oxygens go on through a plane of cations, by the Pbcm structure. That moves charge the opposite way to the other two routes.", "barrier_meV_per_formula_unit": {"r²SCAN+rVV10": 143.4, "r²SCAN": 154.3, "PBEsol": 142.0, "LDA": 139.8, "HSE06": 168.6, "r²SCAN+rVV10 in VASP": 146.5}, "polarisation_uC_per_cm2": {"r²SCAN+rVV10": 67.1, "r²SCAN": 69.0, "PBEsol": 67.1, "LDA": 66.5}, "steepest_slope_as_a_field_there_and_back_MV_per_cm": {"r²SCAN+rVV10": [16.9], "r²SCAN": [17.5, 19.1], "PBEsol": [17.4, 18.5], "LDA": [18.1, 18.7]}, "reversed_state's_energy_meV_per_formula_unit": {"r²SCAN+rVV10": -1.2, "r²SCAN": -1.9, "PBEsol": -1.1, "LDA": -0.5}, "r²SCAN+rVV10": {"anions'_mean_travel_against_the_cations_A": 0.688, "effective_charge_of_an_anion_over_that_travel_e": -2.04, "images": {"charge_switched_uC_per_cm2": [0.0, 8.2, 19.9, 33.8, 50.0, 68.4, 87.7, 104.3, 117.1, 127.1, 134.2], "energy_meV_per_formula_unit": [0.0, 10.3, 45.9, 92.9, 130.0, 143.5, 127.6, 86.9, 41.4, 8.5, -1.2], "largest_force_left_eV_per_A": 0.04}}, "top": {"r²SCAN+rVV10": {"a_b_c_A": [5.275, 4.955, 5.032], "volume_per_cation_site_A3": 32.88, "by_element": {"Nb": {"coordination": 5.7, "bond_A": 1.997, "bader_charge_e": 2.86}, "Hf": {"coordination": 6.3, "bond_A": 2.122, "bader_charge_e": 2.71}, "Ba": {"coordination": 7.0, "bond_A": 2.527, "bader_charge_e": 1.53}, "O": {"coordination": 3.0, "bond_A": 2.103, "bader_charge_e": -1.34}}, "mean_anion_shifts_from_fluorite_A": {"tetragonal_along_a": 0.366, "polar_along_c": 0.64, "antipolar_along_c": 0.638}}, "gap_eV": {"r²SCAN+rVV10": 3.46, "HSE06": 4.53}}}}, "easiest_uniform_route": {"r²SCAN+rVV10": "by the tetragonal structure or with the layers changing roles (within 2 meV)", "note": "r²SCAN+rVV10 counts the second band with the layers changing roles. The other methods have only the first bands."}, "lowest_free_path_found": {"search": "PET-MAD relaxed 22 paths, towards 3 reversed states. The one that was kept, by its r²SCAN+rVV10 top, began as the route across the cation planes, taken by single rows of oxygen. It has 7 high summits in PET-MAD, of which r²SCAN+rVV10 refined 1. No path began from the second, lower band with the layers changing roles, which might have led to a lower one.", "barrier_meV_per_formula_unit": {"r²SCAN+rVV10": 49.0, "r²SCAN": 49.3, "PBEsol": 46.2, "LDA": 49.6, "r²SCAN+rVV10 in VASP": 50.0}, "PET-MAD": {"deepest_well_on_the_way_under_both_polar_states_meV_per_formula_unit": 12}, "r²SCAN+rVV10": {"barrier_eV_per_cell": 1.57, "barrier_over_the_lowest_uniform_one": 0.75, "rows_of_oxygen_at_the_top": {"under a fifth of the way": 4, "on their way": 4, "over four fifths of the way": 0}}, "top": {"r²SCAN+rVV10": {"a_b_c_A": [5.244, 5.009, 5.101], "volume_per_cation_site_A3": 33.5, "by_element": {"Nb": {"coordination": 6.2, "bond_A": 2.024, "bader_charge_e": 2.86}, "Hf": {"coordination": 6.6, "bond_A": 2.128, "bader_charge_e": 2.72}, "Ba": {"coordination": 7.0, "bond_A": 2.499, "bader_charge_e": 1.54}, "O": {"coordination": 3.2, "bond_A": 2.118, "bader_charge_e": -1.35}}, "mean_anion_shifts_from_fluorite_A": {"tetragonal_along_a": 0.343, "polar_along_c": 0.431, "antipolar_along_c": 0.431}}, "gap_eV": {"r²SCAN+rVV10": 3.34, "HSE06": 4.41}}}, "changes": {"from": "HfO2, stress-free", "the barrier to uniform reversal by the tetragonal structure, in meV per formula unit": {"r²SCAN+rVV10": -20.0, "PBEsol": -18.6, "HSE06": -23.4, "methods_agree_on_the_sign": "yes among these, but there is no value in r²SCAN"}, "the barrier to uniform reversal with the layers changing roles, in meV per formula unit": {"r²SCAN+rVV10": -20.9, "r²SCAN": -19.6, "PBEsol": -20.2, "LDA": -20.5, "HSE06": -17.8, "methods_agree_on_the_sign": "yes"}, "the barrier to uniform reversal across the cation planes, in meV per formula unit": {"r²SCAN+rVV10": -24.3, "r²SCAN": -27.7, "PBEsol": -28.5, "LDA": -26.4, "HSE06": -31.5, "methods_agree_on_the_sign": "yes"}, "the barrier on the lowest free path found, in meV per formula unit": {"r²SCAN+rVV10": -11.9, "PBEsol": -13.8, "LDA": -10.1, "methods_agree_on_the_sign": "yes"}, "the polarisation that reverses by the tetragonal structure, in μC/cm²": {"r²SCAN+rVV10": 0.2, "r²SCAN": -0.7, "PBEsol": -0.2, "LDA": 0.1, "methods_agree_on_the_sign": "too close to tell"}, "the polarisation that reverses across the cation planes, in μC/cm²": {"r²SCAN+rVV10": -1.1, "r²SCAN": -0.3, "PBEsol": -0.6, "LDA": -0.9, "methods_agree_on_the_sign": "too close to tell"}}, "r²SCAN+rVV10_structure_at_the_top_by_the_tetragonal_structure": {"cell_A": [[10.493, 0.0, 0.0], [0.0, 10.146, 0.0], [0.0, 0.0, 10.133]], "fractional_positions": {"Nb": "0.0081 0.0030 0.0168; 0.5088 0.5101 0.5062", "Hf": "0.0015 0.9997 0.5146; 0.9943 0.2506 0.2701; 0.9881 0.2493 0.7677; 0.0063 0.5030 0.0139; 0.9995 0.4995 0.5182; 0.9893 0.7441 0.2604; 0.9988 0.7456 0.7650; 0.2496 0.0028 0.2679; 0.2494 0.9969 0.7632; 0.2543 0.2481 0.0147; 0.2449 0.2395 0.5170; 0.2459 0.4956 0.7671; 0.2576 0.7463 0.0121; 0.2428 0.7521 0.5148; 0.5112 0.0040 0.0079; 0.5088 0.0029 0.5136; 0.4989 0.2422 0.2582; 0.4861 0.2516 0.7570; 0.5078 0.4958 0.0171; 0.4922 0.7561 0.2641; 0.4914 0.7413 0.7613; 0.7475 0.9970 0.2649; 0.7424 0.0095 0.7598; 0.7519 0.2534 0.0118; 0.7525 0.2506 0.5103; 0.7492 0.4977 0.2639; 0.7435 0.5079 0.7647; 0.7472 0.7462 0.0166; 0.7579 0.7528 0.5150", "Ba": "0.2497 0.5012 0.2688", "O": "0.1575 0.1288 0.1382; 0.0992 0.1183 0.3876; 0.1430 0.1274 0.6458; 0.0927 0.1247 0.8949; 0.0845 0.3703 0.1425; 0.1283 0.3621 0.4245; 0.0791 0.3946 0.6721; 0.1575 0.3810 0.9086; 0.1244 0.6548 0.1272; 0.0892 0.6394 0.4049; 0.1531 0.6300 0.6436; 0.1007 0.6229 0.8838; 0.0800 0.9006 0.1554; 0.1527 0.8821 0.4000; 0.0950 0.8811 0.6503; 0.1631 0.8851 0.9053; 0.4076 0.1005 0.1472; 0.3495 0.1420 0.3821; 0.3949 0.1064 0.6401; 0.3481 0.1249 0.8884; 0.3732 0.3478 0.1317; 0.4181 0.3773 0.4152; 0.3257 0.3450 0.6607; 0.4066 0.3817 0.8876; 0.4090 0.6318 0.1242; 0.3755 0.6481 0.4121; 0.4082 0.5926 0.6472; 0.3477 0.6308 0.8789; 0.3319 0.8555 0.1609; 0.4022 0.8936 0.3926; 0.3419 0.8518 0.6566; 0.4133 0.8713 0.9004; 0.6541 0.1303 0.1414; 0.6046 0.1274 0.3905; 0.6440 0.1381 0.6402; 0.5977 0.1380 0.8882; 0.6036 0.3832 0.1541; 0.6548 0.3863 0.4072; 0.5810 0.3934 0.6497; 0.6570 0.3887 0.9021; 0.6495 0.6294 0.1434; 0.6042 0.6238 0.3881; 0.6486 0.6353 0.6384; 0.6005 0.6329 0.8914; 0.5926 0.8838 0.1479; 0.6517 0.8764 0.3979; 0.5927 0.8862 0.6529; 0.6681 0.8914 0.9041; 0.9075 0.1073 0.1390; 0.8500 0.1251 0.3873; 0.8949 0.1233 0.6389; 0.8472 0.1237 0.8901; 0.8414 0.3512 0.1584; 0.8952 0.3757 0.3976; 0.8347 0.3695 0.6515; 0.9017 0.3718 0.9027; 0.8918 0.6057 0.1437; 0.8480 0.6274 0.3891; 0.8970 0.6246 0.6415; 0.8503 0.6299 0.8881; 0.8377 0.8551 0.1565; 0.9006 0.8742 0.3992; 0.8448 0.8720 0.6540; 0.9227 0.8741 0.9104"}}, "notes_on_the_results": {"doubts": ["In r²SCAN the band by the tetragonal structure settled on another way than in r²SCAN+rVV10, so its top (59.4 meV per formula unit) isn't counted as this route's barrier.", "In LDA the band with the layers changing roles turns sharply at its highest image, which thus wasn't climbing when the band ended. So that barrier is only that image's height, and may be no saddle's."]}, "run_times": ["tighter r²SCAN+rVV10 relaxations of the phases in our DFT code, 15 runs (96 atoms): 63 to 122 s each on 8 vCPUs (AMD EPYC 9755).", "one route's r²SCAN+rVV10 relaxations and elastic bands in our DFT code, with starts and steps from PET-MAD, 5 runs (96 atoms): 706 to 1,264 s each on 8 vCPUs (AMD EPYC 9755).", "a search for paths with PET-MAD, and its r²SCAN+rVV10 saddles in our DFT code, 4 runs (96 atoms): 666 to 1,653 s each on 16 vCPUs (AMD EPYC, AMD EPYC 9755, Intel Xeon 6975P-C).", "r²SCAN+rVV10 single points in our DFT code, with a search for lower electronic states and Bader charges (96 atoms): 1,493 s on 8 vCPUs (AMD EPYC).", "the phases, bands and saddle relaxed again in r²SCAN, in our DFT code, with steps from PET-MAD (96 atoms): 3,768 s on 8 vCPUs (AMD EPYC).", "tighter r²SCAN relaxations of the phases in our DFT code (96 atoms): 493 s on 8 vCPUs (AMD EPYC 9755).", "r²SCAN single points in our DFT code, with a search for lower electronic states (96 atoms): 1,354 s on 8 vCPUs (AMD EPYC 9755).", "the phases, bands and saddle relaxed again in PBEsol, in our DFT code, with steps from PET-MAD (96 atoms): 1,021 s on 8 vCPUs (AMD EPYC).", "tighter PBEsol relaxations of the phases in our DFT code (96 atoms): 370 s on 8 vCPUs (AMD EPYC 9755).", "PBEsol single points in our DFT code, with a search for lower electronic states (96 atoms): 334 s on 8 vCPUs (AMD EPYC 9755).", "the phases, bands and saddle relaxed again in LDA, in our DFT code, with steps from PET-MAD (96 atoms): 1,399 s on 8 vCPUs (AMD EPYC).", "tighter LDA relaxations of the phases in our DFT code (96 atoms): 236 s on 8 vCPUs (AMD EPYC 9755).", "LDA single points in our DFT code, with a search for lower electronic states (96 atoms): 251 s on 8 vCPUs (AMD EPYC 9755).", "HSE06 single points in our DFT code, with a search for lower electronic states, 2 runs (96 atoms): 82 to 95 s each on one H100.", "r²SCAN+rVV10 single points in our DFT code, with a search for lower electronic states and Berry phases (96 atoms): 3,535 s on 8 vCPUs (AMD EPYC 9755).", "r²SCAN single points in our DFT code, with a search for lower electronic states and Berry phases (96 atoms): 3,745 s on 8 vCPUs (AMD EPYC 9755).", "PBEsol single points in our DFT code, with a search for lower electronic states and Berry phases (96 atoms): 883 s on 8 vCPUs (AMD EPYC 9755).", "LDA single points in our DFT code, with a search for lower electronic states and Berry phases (96 atoms): 758 s on 8 vCPUs (AMD EPYC 9755).", "r²SCAN+rVV10 single points in our DFT code, with a search for lower electronic states, 3 runs (96 atoms): 303 to 432 s each on 8 vCPUs (AMD EPYC 9755)."]}